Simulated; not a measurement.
{"formula": "CsPaTeO6", "space_group": "Imma", "property": "orbital make-up of the electronic states", "method": {"name": "r²SCAN, with Löwdin's projections of the states", "program": "our DFT code", "known_error": "In our tests on 61 crystals, our DFT code and VASP agreed within 0.05 eV on a centre and 1 point on a share nine times in ten, but another choice of orbitals often changes a share by 10 to 60% of itself, and typically moves a centre by 0.1 eV, or by 0.3 for an early metal's d and 0.7 for a metal's p."}, "notes": ["Our DFT code projects the states on free atoms' orbitals, made orthogonal by Löwdin's method, and our own script averages over energy, so counts and shares are approximate.", "A shell's centre is the mean energy of the middle 80% of its filled states, over all its element's atoms, and its marks are the means around their 10% and 90% points. Its count includes its share of the bonds, so a formally empty shell has one too.", "What a shell has below the lowest energy that is counted, as in the 2s bands of N, O and F, is left out, so its count can be short.", "Energies are from the valence-band top, and states are counted down to −12 eV, or −17 for Cs 5p and Te 5s. A shell may have gaps between its marks, so its centre is a mean and needn't be a level. Weight in a distant band can pull a mark far out, and the centre too.", "In reality the 5f states of Pa are much changed by spin–orbit coupling and by correlation, which are left out, so their figures are only a rough guide.", "The shares of the highest filled and the lowest empty state are means over any states that are degenerate with them. Those within 0.3 eV can differ, since a flatter band nearby can outweigh that state.", "The rest of the states lies in shells that aren't named, such as most elements' outer s, or in no orbital, as between the atoms. Most metals' empty p shells aren't projected on, so their neighbours' counts and shares take in part of that weight.", "The empty d shell of Cs isn't projected on, so the other atoms' shares take in part of that weight.", "The d shell of Pa is wide enough to take in part of the neighbours' states, so its weight in the filled states can be too high.", "These states are calculated without spin–orbit coupling, which would split Cs 5p and Te 5p.", "The remaining notes are on the crystal's structure and ground state.", "Few compounds of Pa have been made, so a missing competing phase is likelier than usual.", "Where empty 5f levels set the gap, that in r²SCAN can be far narrower than a hybrid functional's, and we haven't tested it against measurement.", "With spin–orbit coupling a gap in r²SCAN is usually too narrow, so it needn't be nearer the real one than the gap without."], "values": {"filled_shells": {"Cs 5p": {"electrons_per_atom": 6.0, "centre_eV": -6.66, "lower_mark_eV": -6.8, "upper_mark_eV": -6.4}, "Pa 6d": {"electrons_per_atom": 1.6, "centre_eV": -3.15, "lower_mark_eV": -6.0, "upper_mark_eV": -1.6}, "Pa 5f": {"electrons_per_atom": 1.5, "centre_eV": -1.83, "lower_mark_eV": -3.8, "upper_mark_eV": -0.7}, "Te 5s": {"electrons_per_atom": 0.7, "centre_eV": -9.62, "lower_mark_eV": -13.7, "upper_mark_eV": -6.9}, "Te 5p": {"electrons_per_atom": 1.2, "centre_eV": -5.42, "lower_mark_eV": -7.5, "upper_mark_eV": -3.4}, "O 2p": {"electrons_per_atom": 4.8, "centre_eV": -2.2, "lower_mark_eV": -5.2, "upper_mark_eV": -0.7}}, "shares_within_0.3_eV_of_the_valence_band_top_percent": {"O 2p": 88, "Pa 5f": 5, "the rest": 6}, "shares_within_0.3_eV_of_the_conduction_band_bottom_percent": {"Pa 5f": 39, "O 2p": 24, "Te 5s": 23, "Pa 6d": 3, "the rest": 11}, "shares_of_the_highest_filled_state_percent": {"O 2p": 88, "Pa 5f": 5, "the rest": 7}, "shares_of_the_lowest_empty_state_percent": {"Pa 5f": 53, "O 2p": 19, "Te 5s": 19, "the rest": 9}}, "structure": {"cell": {"a": 7.39, "b": 7.933, "c": 10.935}, "sites": [["Cs", "4e", 0, 0.25, 0.6149], ["Pa", "4a", 0, 0, 0], ["Te", "4c", 0.25, 0.25, 0.25], ["O", "4e", 0, 0.25, 0.3083], ["O", "4e", 0, 0.25, 0.9269], ["O", "16j", 0.2044, 0.0789, 0.1312]], "relaxed_in": "r²SCAN", "starting_structure": "a calculated one from the Alexandria database"}, "ground_state": {"method": "r²SCAN", "program": "our DFT code", "energy_above_hull_meV_per_atom": 0, "magnetic_order": "none"}, "notes_on_the_results": {"notes": ["The highest energy at which Cs 5p holds most of the states is −6.47 eV, with no empty range between that and the next filled states."]}, "run_times": {"this_property": ["Our DFT code, r²SCAN single point with density of states (18 atoms, 5×5×5 k-mesh, 10×10×10 k-mesh for the density of states): 56 s on 16 vCPUs (Intel Xeon)."]}}